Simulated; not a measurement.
{"formula": "Ca2ZrTiN4", "space_group": "P2/m", "property": "electric field gradients and quadrupole couplings", "method": {"name": "r²SCAN", "program": "dft", "known_error": "In our tests on 74 crystals, 83 quadrupole couplings of various elements lay typically 10% from the measured ones, and within 25% four times in five, though small ones can be far off."}, "notes": ["The gradients are for atoms at rest. Vzz is the tensor's principal value of largest size. A coupling is the size of eQVzz/h, for the isotope's tabulated quadrupole moment Q (Stone, IAEA, INDC(NDS)-0833, 2021). A site's number counts its element's sites in the structure's order."], "caution": "Some of these results are doubtful; see the notes after them.", "structure": {"cell": {"a": 5.572, "b": 3.227, "c": 5.831, "beta": 108.55}, "sites": [["Ca", "1a", 0, 0, 0], ["Ca", "1e", 0.5, 0.5, 0], ["Zr", "1f", 0, 0.5, 0.5], ["Ti", "1g", 0.5, 0, 0.5], ["N", "2m", 0.2465, 0, 0.7118], ["N", "2n", 0.2719, 0.5, 0.2912]], "relaxed_in": "r²SCAN", "starting_structure": "a calculated one from the Alexandria database"}, "values": {"sites": {"Ca1": {"Vzz_1e21_V_per_m2": -2.5, "asymmetry": 0.06, "isotope": "43Ca", "quadrupole_coupling_size_MHz": 2.47, "highest_NQR_line_MHz": 0.529}, "Ca2": {"Vzz_1e21_V_per_m2": -3.07, "asymmetry": 0.09, "isotope": "43Ca", "quadrupole_coupling_size_MHz": 3.03, "highest_NQR_line_MHz": 0.649}, "Zr": {"Vzz_1e21_V_per_m2": 3.29, "asymmetry": 0.15, "isotope": "91Zr", "quadrupole_coupling_size_MHz": 14.0, "highest_NQR_line_MHz": 4.18}, "Ti": {"Vzz_1e21_V_per_m2": -1.13, "asymmetry": 0.92, "isotope": "49Ti", "quadrupole_coupling_size_MHz": 6.76, "highest_NQR_line_MHz": 1.32}, "N1": {"Vzz_1e21_V_per_m2": 1.22, "asymmetry": 0.33, "Vzz_axis": "towards a neighbouring Ti", "isotope": "14N", "quadrupole_coupling_size_MHz": 0.603, "highest_NQR_line_MHz": 0.502}, "N2": {"Vzz_1e21_V_per_m2": -1.38, "asymmetry": 0.24, "Vzz_axis": "along its bonds to Ca and Zr", "isotope": "14N", "quadrupole_coupling_size_MHz": 0.68, "highest_NQR_line_MHz": 0.551}}}, "ground_state": {"method": "r²SCAN", "program": "dft", "energy_above_hull_meV_per_atom": 45, "magnetic_order": "none"}, "notes_on_the_results": {"notes": ["By Löwdin's projections, N1's p orbital along the axis of Vzz holds 1.41 electrons, and the two across it 1.44 each on average; N2's p orbital along the axis of Vzz holds 1.45 electrons, and the two across it 1.42 each on average. These counts move charge from anions to cations, so they compare only between sites with like neighbours, and to about 0.03 electron. In our tests an imbalance of under 0.2 electron followed the gradient poorly.", "Where the asymmetry is near 1, Vzz's sign and axis say little.", "The remaining notes are on the crystal's structure and ground state.", "In r²SCAN, a gap as narrow as this crystal's is often half the real one, or less."]}, "run_times": {"this_property": ["r²SCAN single point with electric field gradients (8 atoms, 384 k-points): 13 s on 4 vCPUs (AMD EPYC).", "r²SCAN single point (8 atoms, 384 k-points): 16 s on 4 vCPUs (AMD EPYC).", "Together these used 1.9 vCPU-minutes."]}}